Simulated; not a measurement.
{"conductor": "WC (WC type)", "space_group": "P-6m2 (187)", "shape": "a free-standing (0001) film with both faces ending in W", "atoms_in_the_bare_cut's_repeat": "W3C2", "cover_on_the_upper_face": "N", "nominal_thickness_nm_at_r²SCAN's_lattice": 0.71, "series": ["The (0001) films of WC (WC type) with both faces ending in W, with N on the upper face", "Covers on the 0.71 nm (0001) film of WC (WC type) with both faces ending in W"], "about": "The ballistic conductance counts the channels that are open along the current, with the atoms at rest. It's the most that this perfect periodic structure could pass, with ideal contacts, and isn't a resistivity: a real line conducts far less once it's longer than a mean free path, and roughness can scatter its surface's states most.", "method": "Plane-wave PAW DFT in VASP, in r²SCAN, PBEsol, RPBE and PBEsol+SOC, at 450 eV, with the datasets C, N and W_sv, about 13 Å of vacuum and no dipole correction. The structure is r²SCAN's, and in PBEsol and RPBE it's scaled evenly to that method's own bulk volume, without being relaxed again. PBEsol+SOC adds spin–orbit coupling to PBEsol's converged potential, without further self-consistency. The self-consistent run, which gives the work function, has a Gaussian smearing of 0.06 eV, and k-points that span 60 Å or more. In its fixed potential we took the bands and their slopes at 693 k-points in r²SCAN, on a mesh that is 2 times as fine near the Fermi level. Our own script then continued each level linearly across its cell of that mesh, found the chemical potential at 300 K, and averaged the number of open channels over the electrons' energies. The bulk's values are calculated likewise, along the same direction. The nominal thickness is that of a layer that holds the conductor's atoms at the bulk's mean volume for an atom. The adsorption energy is over the bare film and half of a molecule of N2, at 0 K and with no zero-point energy, so a negative one binds. 1 fΩ m² is 10⁻¹⁵ Ω m², and one quantum is 77.5 µS.", "structure_found_by": "It's a flat cut through the crystal. It keeps r²SCAN's bulk lattice along its plane, in the shortest repeat. PBEsol relaxed all its atoms, both as cut and from a shaken start with no symmetry. The shaken one ended no lower, to within 4 meV, so r²SCAN then relaxed the other. Longer repeats and other packings weren't searched, so it needn't be the lowest form, and a real film might reconstruct or break up. One N atom in each 2 of those repeats was then set on the upper face at 6 places in turn, and the whole film was shaken and relaxed in PBEsol. Those ended up to 0.79 eV apart, and r²SCAN relaxed the lowest, in any symmetry that it nearly had and that cost it no energy. Other coverages, other orders and starts beneath the face weren't tried. The cover has one atom in every 2 repeats of the bare film, or 6.8 per nm². It's perfectly ordered, so it changes the bands but scatters nothing. Its atoms lie 2.9 Å apart, in rows that are 5.1 Å apart and run at 60° to [11-20] and 30° to [1-100]. r²SCAN's relaxation has 0.1 eV of smearing, and k-points that span 40 Å or more. With those it also tried a start with parallel moments and one with mixed signs. No moment of 0.1 μB stayed that lowers the cell by 3 meV, so the final runs start with no spin.", "tests": "Our sums gave free electrons' exact conductance within 1% in one, two and three dimensions, but they can miscount at a node or a small gap, usually upwards, unless the mesh there is very fine. Several metals' bulk conductances are within about 1% of those that a second code, our DFT code, gave by another method, and CoSi's and CuAl2's within 3%. A finer mesh moved most tested bulks' by at most about 1%. In seven films, of Cu, Ru, Mo, NiAl, MoP, CoSi and NbAs, a cutoff of 600 eV, 5 Å more vacuum, denser k-points or a finer mesh for the bands moved r²SCAN's conductance by at most 1.1%, its excess energy by 0.4% and its work function by 0.03 eV (0.7%). ", "lab_check": "The conductance hasn't been checked against measurements. The work functions missed our check, on 24 clean faces of ten elements, in films of 1.5 nm or more, against Derry, Kern and Worth's recommended values (as arXiv:1902.07811 quotes them). On average r²SCAN's were 0.28 eV (5.9%) off, PBEsol's 0.20 eV (4.2%) and RPBE's 0.41 eV (8.7%), mostly too low, where our mark was 5%. Their changes between faces were 38 to 43% off, against a mark of 35%, though about 89% had the right sign.", "results": {"r²SCAN": {"ballistic_conductance_along": {"[11-20]": {"in_quanta_of_2e2_over_h_per_nm_of_width": 5.82, "per_area_of_the_cross_section_per_fOhm_m2": 0.635, "the_bulk's_per_fOhm_m2": 0.264, "over_the_bulk's": 2.4, "over_the_bare_film's": 1.23, "quanta_with_the_chemical_potential_shifted_by_eV": {"-0.2": 7.04, "-0.1": 6.82, "+0.1": 5.01, "+0.2": 4.16}, "conductivity_over_the_bulk's_if_all_states_had_one_lifetime": 2.14}, "[1-100]": {"in_quanta_of_2e2_over_h_per_nm_of_width": 5.89, "per_area_of_the_cross_section_per_fOhm_m2": 0.643, "the_bulk's_per_fOhm_m2": 0.264, "over_the_bulk's": 2.43, "over_the_bare_film's": 1.25, "quanta_with_the_chemical_potential_shifted_by_eV": {"-0.2": 6.29, "-0.1": 6.47, "+0.1": 5.14, "+0.2": 3.97}, "conductivity_over_the_bulk's_if_all_states_had_one_lifetime": 2.13}}, "density_of_states_at_the_chemical_potential_per_eV_and_atom_of_the_conductor": 0.329, "the_bulk's_density_of_states": 0.135, "mean_of_the_two_faces'_work_functions_eV": 5.54, "adsorption_energy_eV_per_atom": -1.94}, "PBEsol": {"lengths_scaled_by": 0.9952, "ballistic_conductance_along": {"[11-20]": {"in_quanta_of_2e2_over_h_per_nm_of_width": 6.14, "per_area_of_the_cross_section_per_fOhm_m2": 0.673, "the_bulk's_per_fOhm_m2": 0.303, "over_the_bulk's": 2.22, "over_the_bare_film's": 1.07, "quanta_with_the_chemical_potential_shifted_by_eV": {"-0.2": 7.65, "-0.1": 7.06, "+0.1": 5.31, "+0.2": 4.39}, "conductivity_over_the_bulk's_if_all_states_had_one_lifetime": 1.99}, "[1-100]": {"in_quanta_of_2e2_over_h_per_nm_of_width": 6.27, "per_area_of_the_cross_section_per_fOhm_m2": 0.687, "the_bulk's_per_fOhm_m2": 0.303, "over_the_bulk's": 2.27, "over_the_bare_film's": 1.1, "quanta_with_the_chemical_potential_shifted_by_eV": {"-0.2": 7.0, "-0.1": 6.91, "+0.1": 5.29, "+0.2": 4.04}, "conductivity_over_the_bulk's_if_all_states_had_one_lifetime": 2.0}}, "density_of_states_at_the_chemical_potential_per_eV_and_atom_of_the_conductor": 0.335, "the_bulk's_density_of_states": 0.15, "mean_of_the_two_faces'_work_functions_eV": 5.48, "adsorption_energy_eV_per_atom": -2.07}, "RPBE": {"lengths_scaled_by": 1.0065, "ballistic_conductance_along": {"[11-20]": {"in_quanta_of_2e2_over_h_per_nm_of_width": 5.86, "per_area_of_the_cross_section_per_fOhm_m2": 0.635, "the_bulk's_per_fOhm_m2": 0.275, "over_the_bulk's": 2.31, "over_the_bare_film's": 1.12, "quanta_with_the_chemical_potential_shifted_by_eV": {"-0.2": 7.19, "-0.1": 6.98, "+0.1": 5.05, "+0.2": 4.07}, "conductivity_over_the_bulk's_if_all_states_had_one_lifetime": 2.07}, "[1-100]": {"in_quanta_of_2e2_over_h_per_nm_of_width": 5.98, "per_area_of_the_cross_section_per_fOhm_m2": 0.648, "the_bulk's_per_fOhm_m2": 0.275, "over_the_bulk's": 2.36, "over_the_bare_film's": 1.16, "quanta_with_the_chemical_potential_shifted_by_eV": {"-0.2": 6.46, "-0.1": 6.68, "+0.1": 5.1, "+0.2": 3.78}, "conductivity_over_the_bulk's_if_all_states_had_one_lifetime": 2.08}}, "density_of_states_at_the_chemical_potential_per_eV_and_atom_of_the_conductor": 0.351, "the_bulk's_density_of_states": 0.151, "mean_of_the_two_faces'_work_functions_eV": 5.27, "adsorption_energy_eV_per_atom": -1.51}, "PBEsol+SOC": {"lengths_scaled_by": 0.9952, "ballistic_conductance_along": {"[11-20]": {"in_quanta_of_2e2_over_h_per_nm_of_width": 5.91, "per_area_of_the_cross_section_per_fOhm_m2": 0.648, "the_bulk's_per_fOhm_m2": 0.298, "over_the_bulk's": 2.17, "over_the_bare_film's": 0.968, "quanta_with_the_chemical_potential_shifted_by_eV": {"-0.2": 7.28, "-0.1": 6.68, "+0.1": 5.0, "+0.2": 4.41}, "conductivity_over_the_bulk's_if_all_states_had_one_lifetime": 1.96}, "[1-100]": {"in_quanta_of_2e2_over_h_per_nm_of_width": 5.89, "per_area_of_the_cross_section_per_fOhm_m2": 0.645, "the_bulk's_per_fOhm_m2": 0.298, "over_the_bulk's": 2.17, "over_the_bare_film's": 0.959, "quanta_with_the_chemical_potential_shifted_by_eV": {"-0.2": 6.67, "-0.1": 6.47, "+0.1": 4.87, "+0.2": 4.17}, "conductivity_over_the_bulk's_if_all_states_had_one_lifetime": 1.92}}, "density_of_states_at_the_chemical_potential_per_eV_and_atom_of_the_conductor": 0.357, "the_bulk's_density_of_states": 0.156}}, "agreement_on_the_conductance_per_area": {"[11-20]": {"range_across_methods_as_percent_of_their_mean": 6, "it_is": "above the bulk's in every method"}, "[1-100]": {"range_across_methods_as_percent_of_their_mean": 7, "it_is": "above the bulk's in every method"}}, "inside_the_film": {"about": "In r²SCAN. The shares of the conductance along [11-20] weigh each state by its projections on the atoms' spheres, which favour d orbitals.", "layers": 5, "spacings_of_the_top_layers_in_the_bulk_and_here_A": [[1.42, 1.438], [1.42, 1.404], [1.42, 1.452]], "the_cover": {"atoms_per_nm2": 6.8, "height_over_the_conductor's_highest_atom_A": 1.11, "bonds_within_1.25_times_its_shortest_A": {"W": [1.95, 2.05, 2.05]}, "percent_of_the_conductance": 6.4}, "percent_of_the_conductance_by_layer_from_the_top": [["W2", 38.0], ["C2", 3.1], ["W2", 14.9], ["C2", 3.8], ["W2", 33.8]]}, "structure_in_r²SCAN": {"repeat_A": [[4.3746, 2.5256, 0.0], [-1.4582, 2.5256, 0.0]], "currents'_directions": {"[11-20]": [1.0, 0.0, 0.0], "[1-100]": [0.0, -1.0, 0.0]}, "atoms_A": [["W", -0.088, -0.013, 7.596], ["C", 1.369, 0.828, 8.952], ["W", -0.096, -0.018, 10.402], ["C", 1.37, 0.829, 11.796], ["W", -0.07, -0.003, 13.223], ["W", 1.368, 2.511, 7.596], ["C", 2.824, 3.352, 8.947], ["W", 1.373, 2.514, 10.4], ["C", 2.842, 3.362, 11.814], ["W", 1.359, 2.506, 13.264], ["N", 1.292, 0.783, 14.374]]}, "run_times": ["r²SCAN relaxation of a bulk crystal, in VASP, 4 runs (1 to 2 atoms): 13 to 41 s each on 16 vCPUs (AMD EPYC, Intel Xeon).", "r²SCAN bands of a bulk crystal, in VASP (2 atoms): 1,062 s on 16 vCPUs (AMD EPYC).", "PBEsol relaxation of a bulk crystal, in VASP, 4 runs (1 to 2 atoms): 5 to 50 s each on 16 vCPUs (AMD EPYC, Intel Xeon).", "PBEsol bands of a bulk crystal, in VASP (2 atoms): 257 s on 16 vCPUs (AMD EPYC).", "RPBE relaxation of a bulk crystal, in VASP, 4 runs (1 to 2 atoms): 10 to 38 s each on 16 vCPUs (AMD EPYC, Intel Xeon).", "RPBE bands of a bulk crystal, in VASP (2 atoms): 310 s on 16 vCPUs (AMD EPYC).", "PBEsol bands with spin–orbit coupling of a bulk crystal, in VASP (2 atoms): 1,563 s on 16 vCPUs (AMD EPYC).", "PBEsol relaxation of a film, in VASP, 9 runs (5 to 11 atoms): 48 to 1,451 s each on 16 vCPUs (AMD EPYC, Intel Xeon).", "r²SCAN relaxation of a film, in VASP, 2 runs (5 to 11 atoms): 105 to 476 s each on 16 vCPUs (AMD EPYC).", "r²SCAN single point of a film, in VASP, 5 runs (5 to 11 atoms): 122 to 415 s each on 16 vCPUs (AMD EPYC, Intel Xeon).", "r²SCAN bands of a film, in VASP, 2 runs (5 to 11 atoms): 416 to 4,127 s each on 16 vCPUs (AMD EPYC).", "r²SCAN single point of a bulk crystal, in VASP, 2 runs (1 to 2 atoms): 15 to 33 s each on 16 vCPUs (AMD EPYC, Intel Xeon).", "PBEsol bands of a film, in VASP, 2 runs (5 to 11 atoms): 163 to 2,593 s each on 16 vCPUs (Intel Xeon).", "PBEsol single point of a bulk crystal, in VASP, 2 runs (1 to 2 atoms): 16 to 19 s each on 16 vCPUs (AMD EPYC, Intel Xeon).", "RPBE bands of a film, in VASP, 2 runs (5 to 11 atoms): 198 to 1,936 s each on 16 vCPUs (Intel Xeon).", "RPBE single point of a bulk crystal, in VASP, 2 runs (1 to 2 atoms): 11 to 18 s each on 16 vCPUs (AMD EPYC, Intel Xeon).", "PBEsol bands with spin–orbit coupling of a film, in VASP, 2 runs (5 to 11 atoms): 951 to 8,634 s each on 16 vCPUs (AMD EPYC, Intel Xeon).", "r²SCAN relaxation of a molecule, in VASP, 2 runs (2 atoms): 21 to 35 s each on 16 vCPUs (AMD EPYC).", "r²SCAN single point of a molecule, in VASP (2 atoms): 20 s on 16 vCPUs (AMD EPYC).", "PBEsol single point of a film, in VASP (5 atoms): 49 s on 16 vCPUs (Intel Xeon).", "PBEsol relaxation of a molecule, in VASP, 2 runs (2 atoms): 8 to 25 s each on 16 vCPUs (AMD EPYC, Intel Xeon).", "PBEsol single point of a molecule, in VASP (2 atoms): 11 s on 16 vCPUs (AMD EPYC).", "RPBE single point of a film, in VASP (5 atoms): 80 s on 16 vCPUs (AMD EPYC).", "RPBE relaxation of a molecule, in VASP, 2 runs (2 atoms): 7 to 18 s each on 16 vCPUs (AMD EPYC, Intel Xeon).", "RPBE single point of a molecule, in VASP (2 atoms): 19 s on 16 vCPUs (AMD EPYC)."]}